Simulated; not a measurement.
{"formula": "Zr5Ta", "space_group": "Cm", "property": "Bader charges", "method": {"name": "r²SCAN, with Bader's analysis of the density", "program": "our DFT code", "known_error": "In our tests on over 100 crystals, our DFT code's and VASP's mean charges of an element differed by 0.01 e in the median, and by about 0.3 e at most, in perchlorates, where our DFT code's match a calculation with all the electrons."}, "notes": ["Sites are numbered by element in the order of the structure's list, and are given only where an element's atoms differ by 0.05 e or more.", "A Bader charge is not an oxidation state: in a salt it's usually smaller, and in an alloy it also counts how the atoms share the space.", "Our own script averages the atoms' charges, and gives any maximum of the density on a bond between two like atoms of a non-metal or metalloid to those atoms.", "Electrons between the atoms, as in an electride, count as an atom's unless the density has a maximum there.", "The values leave out spin–orbit coupling."], "structure": {"cell": {"a": 11.028, "b": 3.571, "c": 7.053, "beta": 105.32}, "sites": [["Zr", "2a", 0, 0, 0], ["Zr", "2a", 0.0248, 0, 0.5822], ["Zr", "2a", 0.319, 0, 0.6869], ["Zr", "2a", 0.3476, 0, 0.2203], ["Zr", "2a", 0.6495, 0, 0.3333], ["Ta", "2a", 0.6902, 0, 0.9099]], "relaxed_in": "r²SCAN", "starting_structure": "a calculated one from the Alexandria database"}, "values": {"mean_charges_e": {"Zr": 0.3, "Ta": -1.48}, "charges_of_unlike_sites_e": {"Zr1": 0.37, "Zr2": 0.23, "Zr3": 0.36, "Zr4": 0.43, "Zr5": 0.09}, "mean_basin_volumes_Å3": {"Zr": 21.1, "Ta": 28.3}}, "ground_state": {"method": "r²SCAN", "program": "our DFT code", "energy_above_hull_meV_per_atom": 109, "magnetic_order": "none"}, "run_times": {"this_property": ["Our DFT code, r²SCAN single point with Bader charges (6 atoms, 800 k-points): 17 s on 16 vCPUs (AMD EPYC)."]}}